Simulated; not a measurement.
{"series": "Hf(CH3O)(MeCp)2(CH3)* (MeCp is methylcyclopentadienyl, C6H7), on the clean faces of conductors", "what_changes": "the face", "about": "These values are gathered from the members' own records, and the series may have further members that aren't given here. A pair of members is compared in the methods that have both. The methods disagree on it if two put it in opposite orders, each by more than any stated margin, and it's otherwise too close to tell if one is within that margin. Signs are counted likewise. A percentage is null where the mean size is within the margin. Agreement between methods doesn't show that they're right.", "quantities": [{"quantity": "the energy of Hf(CH3O)(MeCp)2(CH3)(g) → Hf(CH3O)(MeCp)2(CH3)*, in eV", "methods_and_checks": ["Plane-wave PAW DFT. rev-vdW-DF2 made the structures and vibrations, from starts that learned potentials proposed, and r²SCAN+rVV10, optB88-vdW and RPBE are single points on those structures. optB88-vdW is close kin to rev-vdW-DF2, so their agreement shows little, and RPBE has no dispersion, so it binds large fragments too weakly. A star marks what is adsorbed. Each fragment is alone in its cell on a clean face, where a film that grows is crowded and rough. Energies are electronic, with no zero-point energy unless they say so. Against 9 binding energies of H, O and small molecules on Ru, Rh and Ir, derived from measurements, the mean absolute error was 0.33 eV (29% of the mean size) in rev-vdW-DF2, 0.49 (43%) in r²SCAN+rVV10, 0.33 (29%) in optB88-vdW and 0.29 (25%) in RPBE. In rev-vdW-DF2, all of them were too strong. RPBE's error is mostly that of NH₃ and two alkanes, which it binds too weakly or not at all. In rev-vdW-DF2, 7 differences between them of over 0.2 eV (0.61 on average) were 25% off, and 100% had the right sign. So rev-vdW-DF2 missed our pass mark (0.2 eV and 25%, with differences under 50% off and 85% right in sign). Trends between faces are barely tested. No measured case had a halogen, a precursor or a large ligand, or was on Mo or a compound. In all 26 whole reactions that were checked against tabulated enthalpies (of metal halides, carbonyls and RuO₄), all four methods put the way from the gaseous precursor to the film too far uphill, by a mean 1.6 to 1.9 eV a molecule (47% to 57% of the mean size). Their spread doesn't show this error, and how it's shared among the steps is unknown."], "members": [{"member": "HfN(100)", "rev-vdW-DF2": -2.26, "r²SCAN+rVV10": -2.85, "optB88-vdW": -2.52, "RPBE": 0.3}, {"member": "HfSi(210)", "rev-vdW-DF2": -1.9, "r²SCAN+rVV10": -2.08, "optB88-vdW": -2.05, "RPBE": 0.29}], "agreement": {"margin": 0.05, "all methods but RPBE": {"on_each_member's_sign": {"agree": 2, "disagree": 0}, "on_each_pair's_order": {"agree": 1, "disagree": 0}}, "all methods": {"on_each_member's_sign": {"agree": 0, "disagree": 2}, "on_each_pair's_order": {"agree": 0, "disagree": 0, "too_close_to_tell": 1}}, "r²SCAN+rVV10 against rev-vdW-DF2": {"on_each_member's_sign": {"agree": 2, "disagree": 0}, "on_each_pair's_order": {"agree": 1, "disagree": 0}, "mean_difference": -0.385, "mean_absolute_difference_as_percent_of_the_mean_size": 18.5, "mean_absolute_difference_in_changes_between_members_as_percent_of_their_mean_size": 113.9}, "optB88-vdW against rev-vdW-DF2": {"on_each_member's_sign": {"agree": 2, "disagree": 0}, "on_each_pair's_order": {"agree": 1, "disagree": 0}, "mean_difference": -0.205, "mean_absolute_difference_as_percent_of_the_mean_size": 9.9, "mean_absolute_difference_in_changes_between_members_as_percent_of_their_mean_size": 30.6}, "RPBE against rev-vdW-DF2": {"on_each_member's_sign": {"agree": 0, "disagree": 2}, "on_each_pair's_order": {"agree": 0, "disagree": 0, "too_close_to_tell": 1}, "mean_difference": 2.38, "mean_absolute_difference_as_percent_of_the_mean_size": 114.2, "mean_absolute_difference_in_changes_between_members_as_percent_of_their_mean_size": 102.8}}}]}